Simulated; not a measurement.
{"what": "The passage of one Cl atom through monolayer h-BN with a single B vacancy whose 3 rim atoms are replaced by O.", "series": ["Non-metal atoms through monolayer h-BN with a single B vacancy whose 3 rim atoms are replaced by O (the atom changes)", "Cl atoms through openings in monolayer h-BN (the opening changes)"], "method": "Plane-wave PAW DFT in VASP 6.6.1, with Gaussian smearing of 0.01 eV, and a correction of the energy for the cell's dipole. Structures, and every value that names no other method, are from r²SCAN+rVV10 on Γ alone, at its own lattice constant. Structures, paths and vibrations are on quicker settings (450 eV, coarser grids and softer datasets), and the values under energies are single points at 500 eV. At each minimum and top the next lower total moment was tried too. So was the next higher, if the free guest and the empty sheet have that much, if moments were opposed, or if the gap for turning a spin was under 1.2 eV. Where a low-lying state had two or more unpaired electrons on separate atoms, one start with those opposed was tried as well. The values of HSE06+D3(BJ), rev-vdW-DF2, RPBE+D3(0) are single points at those structures, from r²SCAN+rVV10's lowest spin state and any of another total within 0.4 eV, and not their own minima or saddles. D3 is added by the library dftd3, with no three-body term. The periodic cell is neutral, with one guest, and the sheet free-standing, with no substrate or field. Spin is collinear, with no spin–orbit coupling. Energies are static, with no zero-point or thermal terms, except where they say so.", "search": "The learned potential PET-MAD-S 1.6 proposed the structures: it dropped the atom on up to ten spots of each face (or of one, where they're alike) and put it at 16 random places in the sheet, all within 2.3 Å of the defect's middle, and relaxed 4 ways through, of which 1 had its minima relaxed in DFT. The minima and tops given here were then relaxed in r²SCAN+rVV10, with every atom free and the cell fixed, by our own optimiser. A hop's images were roughly relaxed across it, each with a spring to its proposed place, and its saddle was then converged with no spring. A saddle's order was tested only in the guest's own vibrations. The atom was also dropped into the widest channel in r²SCAN+rVV10 itself, and straight over the potential's best landing if that lay within the sheet and no other drop had reached it. The path is the lowest over all those hops, which may be joined through copies by symmetry. Hops that looked far lower than the highest weren't climbed. No path was tried on which the atom stays behind in place of one of the sheet's, or carries one away, so a lower route may exist.", "lab_check": "This kind missed its only measured barrier: r²SCAN+rVV10 gives 4.2 eV for H through flat graphene, four times the 1.0 eV that one lab infers for it (Sun et al., arXiv:1912.09220), perhaps of another process. H's binding to graphene is within 3% of a value inferred from its lifetime on graphite, and Si's bond in graphene's vacancy within 4% of its imaged length. Six of seven observed sites or moments are right. The exception is H on h-BN, which is seen on B in a thin film, and here rests unbonded. Nothing is checked for the chalcogenides, or for a barrier at a defect.", "known_errors": "The search can miss a lower path or minimum. Two random cases that were searched again, harder and from another seed, gave the same within 1 meV, which is too few to say how often. The cell's size is still untested for atoms. The other functionals are at the main one's lattice constant, so part of their spread is strain. In graphene and h-BN, RPBE gains about 0.8 eV for each Å by which the sheet's bonds lengthen in all, which can be most of a low barrier, and rev-vdW-DF2 a third of that. ", "definitions": "A minimum counts if the guest has pulled none of the sheet's atoms from its place and lies within 3.1 Å of the defect's axis, or else only where no other was found. A landing is the lowest such one that an atom dropped from that side relaxed into, which can lie within the sheet, or any lower one on the paths at over 0.5 Å from the middle on that side, if the way from there has the same top. A barrier is the path's top over that landing, so it leaves out the energy to get away again afterwards. The binding energy is the free atom's and the empty sheet's, less that of the deepest minimum that counts, which needn't lie on the path. A height is over the sheet's middle plane, as that lies about the atom. ", "empty_sheet": {"cell": "O3B35N33", "lattice_constant_A": 2.498, "faces_are_alike": true, "widest_straight_channel_radius_to_the_nuclei_A": 1.54, "buckling_A": 0.01, "cell_moment_muB": 0, "gap_between_the_cells_levels_at_Γ_eV": {"r²SCAN+rVV10": 5.28, "HSE06+D3(BJ)": 5.75}, "about": "It was relaxed from the lowest form that an earlier search, in our DFT code, had found from starts near the plain cut. One whose atoms have hopped to other sites could be lower.", "largest_move_as_the_opening_relaxed_A": 0.1}, "free_atom_moment_muB": {"r²SCAN+rVV10": 1.0, "HSE06+D3(BJ)": 1.0, "rev-vdW-DF2": 1.0, "RPBE+D3(0)": 1.0}, "outcome": "In r²SCAN+rVV10 the top lies 2.8 eV over the free atom, so a landed atom leaves the sheet more easily than it passes, unless leaving has as high a barrier, which wasn't calculated.", "energies": {"barrier_from_above_eV": {"r²SCAN+rVV10": 3.47, "HSE06+D3(BJ)": 3.4, "rev-vdW-DF2": 3.44, "RPBE+D3(0)": 3.38}, "binding_energy_eV": {"r²SCAN+rVV10": 0.63, "HSE06+D3(BJ)": 0.5, "rev-vdW-DF2": 0.73, "RPBE+D3(0)": 0.6}, "top_over_the_free_atom_eV": {"r²SCAN+rVV10": 2.83, "HSE06+D3(BJ)": 2.91, "rev-vdW-DF2": 2.71, "RPBE+D3(0)": 2.78}, "deepest_minimum_over_half_a_molecule_of_Cl₂_eV": {"r²SCAN+rVV10": 0.66, "HSE06+D3(BJ)": 0.82, "rev-vdW-DF2": 0.69, "RPBE+D3(0)": 0.7}, "top_over_half_a_molecule_of_Cl₂_eV": {"r²SCAN+rVV10": 4.12, "HSE06+D3(BJ)": 4.22, "rev-vdW-DF2": 4.12, "RPBE+D3(0)": 4.08}, "deepest_minimum_over_an_adatom_on_the_perfect_sheet_eV": {"r²SCAN+rVV10": 0.0, "HSE06+D3(BJ)": 0.0, "rev-vdW-DF2": 0.01, "RPBE+D3(0)": 0.02}, "top_over_an_adatom_on_the_perfect_sheet_eV": {"r²SCAN+rVV10": 3.47, "HSE06+D3(BJ)": 3.4, "rev-vdW-DF2": 3.45, "RPBE+D3(0)": 3.39}}, "agreement": {"barrier_from_above": "The 4 functionals span 0.090 eV (3% of r²SCAN+rVV10's value), and agree on the sign.", "binding_energy": "The 4 functionals span 0.23 eV (37% of r²SCAN+rVV10's value), and agree on the sign.", "top_over_the_free_atom": "The 4 functionals span 0.20 eV (7% of r²SCAN+rVV10's value), and agree on the sign."}, "the_guest's_vibrations_per_cm": {"about": "Harmonic, and negative where imaginary. The sheet is held still, so the top's lowest, which is taken as the one along the path, can be real. Those under about 100, or 200 for H, are within the noise.", "at_the_landing_from_above": [45, 56, 148], "at_the_top": [38, 359, 500]}, "what_zero_point_energy_would_add_to_the_barrier_eV": 0.04, "rates": {"about": "Passages a second of an atom at the upper landing, by harmonic transition-state theory with no tunnelling: the prefactor times exp(−barrier/kT). The prefactor has only the guest's own vibrations and zero-point energy, with the sheet held still and soft or imaginary modes taken as at least 50 cm⁻¹, so it's rough, by a factor of ten or more. It leaves out getting away on the far side, and the atom's leaving, pairing or etching the sheet by easier ways.", "at_25_C": {"log10_of_the_prefactor_per_s": 10.7, "log10_of_the_rate_per_s": {"r²SCAN+rVV10": -48.0, "HSE06+D3(BJ)": -46.8, "rev-vdW-DF2": -47.4, "RPBE+D3(0)": -46.4}, "spread_in_decades": 1.5}, "at_400_C": {"log10_of_the_prefactor_per_s": 10.8, "log10_of_the_rate_per_s": {"r²SCAN+rVV10": -15.2, "HSE06+D3(BJ)": -14.6, "rev-vdW-DF2": -14.9, "RPBE+D3(0)": -14.5}, "spread_in_decades": 0.7}}, "landing_from_above": {"height_A": 2.54, "nearest_neighbours_A": {"N": [2.54], "B": [2.91]}, "moment_in_the_guest's_paw_sphere_muB": 0.5, "guest_bader_charge_e": -0.3, "largest_move_of_a_sheet_atom_A": 0.06, "cell_moment_muB": {"r²SCAN+rVV10": 1.0, "HSE06+D3(BJ)": 1.0, "rev-vdW-DF2": 1.0, "RPBE+D3(0)": 1.0}, "gap_between_the_cells_levels_at_Γ_eV": {"r²SCAN+rVV10": 1.0, "HSE06+D3(BJ)": 1.87}}, "top_of_the_path": {"height_A": 0.13, "nearest_neighbours_A": {"B": [1.73, 2.02]}, "moment_in_the_guest's_paw_sphere_muB": 0.0, "guest_bader_charge_e": -0.7, "largest_move_of_a_sheet_atom_A": 2.89, "sheet_bonds_opened": ["B–O from 1.37 to 3.69 Å"], "cell_moment_muB": {"r²SCAN+rVV10": 1.0, "HSE06+D3(BJ)": 1.0, "rev-vdW-DF2": 1.0, "RPBE+D3(0)": 1.0}, "gap_between_the_cells_levels_at_Γ_eV": {"r²SCAN+rVV10": 1.66, "HSE06+D3(BJ)": 2.79}, "energy_of_deforming_the_sheet_alone_eV": 7.05}, "path": {"about": "From above to below, in r²SCAN+rVV10 on the quicker settings. Energies count from the landing from above, and the images' include the smearing's entropy. Images are only roughly relaxed, on springs, and can lie a few per cent over a saddle. Of two humps in a hop that mirror each other only one was climbed.", "steps": [{"minimum_eV": 0.0, "height_A": 2.54, "nearest_neighbours_A": {"N": [2.54], "B": [2.91]}}, {"hop": "not climbed, as it looked far lower than the highest"}, {"minimum_eV": 0.0, "height_A": 2.56, "nearest_neighbours_A": {"N": [2.54], "B": [2.92]}}, {"hop": "climbed", "top_eV": 3.43, "images_height_A": [2.56, 2.54, 2.48, 2.33, 2.25, 2.16, 1.92, 1.78, 1.2, 0.57, 0.13, -0.49, -0.98, -1.43, -1.78, -2.0, -2.16, -2.2, -2.36, -2.37, -2.48, -2.54, -2.56], "images_eV": [0.0, 0.05, 0.17, 0.38, 0.52, 0.88, 1.66, 2.1, 2.81, 3.32, 3.43, 3.2, 2.94, 2.88, 2.91, 2.86, 2.75, 1.05, 0.23, 0.37, 0.17, 0.05, 0.0], "images_cell_moment_muB": [1.0, 1.0, 1.0, 1.0, 1.0, 1.0, 1.0, 1.0, 1.0, 1.0, 1.0, 1.0, 1.0, 1.0, 1.0, 1.0, 1.0, 1.0, 1.0, 1.0, 1.0, 1.0, 1.0], "its_dips_relaxed": [{"minimum_eV": 0.0, "height_A": -2.55, "nearest_neighbours_A": {"N": [2.54]}}]}, {"minimum_eV": 0.0, "height_A": -2.56, "nearest_neighbours_A": {"N": [2.54], "B": [2.92]}}, {"hop": "not climbed, as it looked far lower than the highest"}, {"minimum_eV": 0.0, "height_A": -2.54, "nearest_neighbours_A": {"N": [2.54], "B": [2.91]}}], "crosses_this_far_from_the_axis_A": 1.2}, "structures": {"about": "Cartesian positions in Å, from r²SCAN+rVV10, of the guest and then of 24 of the sheet's atoms about its way.", "cell": [[14.99, 0.0, 0.0], [-7.495, 12.982, 0.0], [0.0, 0.0, 14.0]], "empty": ["O 1.33 -0.77 0.00", "B -1.22 2.17 0.00", "O 0.00 1.54 0.00", "N -1.25 3.61 0.00", "B 1.27 -2.14 0.00", "N 2.50 -2.89 0.00", "B 2.49 -0.03 0.00", "N 3.75 -0.72 0.00", "B 1.22 2.17 0.00", "N 2.46 1.42 0.00", "B 0.00 4.33 0.00", "N 1.25 3.61 0.00", "B -5.00 0.00 0.00", "N -3.75 -0.72 0.00", "B -2.50 -4.33 0.00", "B -3.75 -2.17 0.00", "N -2.50 -2.89 0.00", "B -2.49 -0.03 0.00", "O -1.33 -0.77 0.00", "B -3.72 2.15 0.00", "N -2.46 1.42 0.00", "B 0.00 -4.30 0.00", "B -1.27 -2.14 0.00", "N 0.00 -2.84 0.00"], "landing_from_above": ["Cl -2.39 1.37 2.53", "O 1.33 -0.77 -0.03", "B -1.20 2.18 -0.02", "O 0.00 1.54 -0.05", "N -1.25 3.62 -0.03", "B 1.27 -2.14 -0.02", "N 2.51 -2.89 0.00", "B 2.49 -0.03 -0.02", "N 3.75 -0.72 0.00", "B 1.22 2.17 -0.03", "N 2.46 1.42 -0.02", "B 0.00 4.34 -0.01", "N 1.25 3.61 -0.01", "B -5.00 0.00 0.00", "N -3.76 -0.73 -0.02", "B -2.50 -4.33 0.01", "B -3.75 -2.17 0.00", "N -2.50 -2.89 0.00", "B -2.49 -0.05 -0.01", "O -1.34 -0.77 -0.06", "B -3.74 2.16 0.00", "N -2.46 1.42 -0.01", "B 0.00 -4.30 0.00", "B -1.27 -2.15 -0.03", "N 0.00 -2.84 -0.02"], "top_of_the_path": ["Cl -1.04 -0.56 -0.26", "O 1.42 -0.79 -0.58", "B -1.23 2.25 0.44", "O -0.01 1.62 0.49", "N -1.26 3.67 0.40", "B 1.32 -2.19 -0.52", "N 2.54 -2.90 -0.22", "B 2.50 -0.03 -0.20", "N 3.76 -0.71 -0.07", "B 1.22 2.20 0.23", "N 2.43 1.42 0.02", "B 0.00 4.38 0.30", "N 1.25 3.64 0.21", "B -5.01 0.04 0.14", "N -3.75 -0.68 -0.01", "B -2.50 -4.32 -0.30", "B -3.72 -2.14 -0.19", "N -2.52 -2.89 -0.45", "B -2.59 0.13 0.08", "O -1.44 -2.28 -2.47", "B -3.77 2.22 0.37", "N -2.50 1.51 0.40", "B 0.04 -4.33 -0.40", "B -1.26 -2.39 -1.10", "N 0.08 -2.92 -0.68"]}, "run_times": ["r²SCAN+rVV10 relaxations of the perfect sheet's unit in VASP, at eight lattice constants (2 atoms): 412 s on 8 vCPUs (AMD EPYC).", "r²SCAN+rVV10 relaxation in VASP, with any trials of other spin states, 8 runs (71 to 72 atoms): 253 to 5,687 s each on 16 vCPUs (AMD EPYC, Intel Xeon).", "a search for resting places and paths, by the learned potential PET-MAD-S 1.6 (72 atoms): 749 s on 8 vCPUs (AMD EPYC).", "r²SCAN+rVV10 relaxation of one image across its path, in VASP, 22 runs (72 atoms): 881 to 4,170 s each on 16 vCPUs (AMD EPYC, Intel Xeon).", "r²SCAN+rVV10 search for a saddle in VASP, with the guest's vibrations and any trials of other spin states there (72 atoms): 2,906 s on 16 vCPUs (AMD EPYC).", "single points in VASP, with any trials of other spin states, by r²SCAN+rVV10, rev-vdW-DF2, RPBE+D3(0), 3 runs (71 to 72 atoms): 409 to 1,067 s each on 16 vCPUs (AMD EPYC, Intel Xeon).", "single points in VASP, with any trials of other spin states, by r²SCAN+rVV10, HSE06+D3(BJ), 3 runs (71 to 72 atoms): 275 to 1,027 s each on 32 vCPUs (AMD EPYC, Intel Xeon).", "single points in VASP, with any trials of other spin states, by r²SCAN+rVV10 (71 atoms): 4,798 s on 16 vCPUs (AMD EPYC).", "the guest's vibrations by finite differences, in r²SCAN+rVV10, in VASP (72 atoms): 1,265 s on 16 vCPUs (AMD EPYC).", "single points in VASP, with any trials of other spin states, by r²SCAN+rVV10, rev-vdW-DF2, RPBE+D3(0), 2 runs (1 to 2 atoms): 132 to 431 s each on 8 vCPUs (AMD EPYC).", "single points in VASP, with any trials of other spin states, by r²SCAN+rVV10, HSE06+D3(BJ), 2 runs (1 to 2 atoms): 121 to 284 s each on 8 vCPUs (AMD EPYC).", "single points in VASP, with any trials of other spin states, by r²SCAN+rVV10 (1 atoms): 139 s on 8 vCPUs (AMD EPYC).", "r²SCAN+rVV10 relaxation in VASP, with any trials of other spin states (2 atoms): 203 s on 8 vCPUs (Intel Xeon)."]}